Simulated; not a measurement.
{"formula": "C24H19NO5S", "space_group": "P1", "property": "effective masses", "method": {"name": "r²SCAN+rVV10 without spin–orbit coupling or phonons, as the bare bands' conductivity masses, averaged over each edge's carriers at 300 K", "program": "The DFT code and BoltzTraP2 26.3.1"}, "notes": ["A carrier's mass is the harmonic mean over directions.", "The distance to the next band is the least at one k-point, among the states within 0.1 eV of the edge.", "A density-of-states mass gives the effective density of states at 300 K, and can lie under the conductivity mass where a band isn't parabolic.", "Values are capped at 50 mₑ. A heavier mass is only rough, and the interpolation's noise can make it far too light.", "Coordinates of k are in the reciprocal axes of the conventional cell.", "The remaining notes are on the crystal's structure and ground state.", "In a crystal of molecules, the gap in r²SCAN+rVV10 was typically 35 to 45% narrower than by G₀W₀ in our tests."], "caution": "Some of these results are doubtful; see the notes after them.", "structure": {"cell": {"a": 5.606, "b": 8.32, "c": 10.769, "alpha": 82.67, "beta": 80.82, "gamma": 75.78}, "sites": [["C", "1a", 0, 0, 0], ["C", "1a", 0.0187, 0.5561, 0.0834], ["C", "1a", 0.0308, 0.9019, 0.7955], ["C", "1a", 0.25, 0.9215, 0.0073], ["C", "1a", 0.2777, 0.8218, 0.8024], ["C", "1a", 0.2939, 0.0551, 0.1934], ["C", "1a", 0.3248, 0.2534, 0.7833], ["C", "1a", 0.3738, 0.9363, 0.1124], ["C", "1a", 0.3857, 0.8291, 0.9083], ["C", "1a", 0.4232, 0.0663, 0.2979], ["C", "1a", 0.4209, 0.1991, 0.6663], ["C", "1a", 0.6196, 0.2698, 0.6091], ["C", "1a", 0.6629, 0.4721, 0.2746], ["C", "1a", 0.6724, 0.3771, 0.6835], ["C", "1a", 0.6759, 0.426, 0.1536], ["C", "1a", 0.7583, 0.9406, 0.4109], ["C", "1a", 0.8088, 0.6108, 0.4332], ["C", "1a", 0.8286, 0.5602, 0.301], ["C", "1a", 0.8468, 0.4838, 0.6548], ["C", "1a", 0.8531, 0.4687, 0.0574], ["C", "1a", 0.8924, 0.7661, 0.439], ["C", "1a", 0.8921, 0.9896, 0.8951], ["C", "1a", 0.9845, 0.4886, 0.52], ["C", "1a", 1.0077, 0.6005, 0.2047], ["H", "1a", 0.0535, 0.3662, 0.4849], ["H", "1a", 0.1364, 0.6702, 0.2234], ["H", "1a", 0.1539, 0.5928, 0.0086], ["H", "1a", 0.1271, 0.1528, 0.185], ["H", "1a", 0.1726, 0.2184, 0.8469], ["H", "1a", 0.3847, 0.7531, 0.7251], ["H", "1a", 0.3462, 0.1146, 0.6236], ["H", "1a", 0.548, 0.8461, 0.1231], ["H", "1a", 0.5778, 0.7649, 0.9138], ["H", "1a", 0.5201, 0.442, 0.3482], ["H", "1a", 0.5428, 0.3603, 0.134], ["H", "1a", 0.6162, 0.9807, 0.4899], ["H", "1a", 0.6161, 0.6241, 0.477], ["H", "1a", 0.7172, 0.2465, 0.5158], ["H", "1a", 0.6986, 0.0491, 0.8906], ["H", "1a", 0.8877, 1.0229, 0.3943], ["H", "1a", 0.8588, 0.4386, 0.9617], ["H", "1a", 0.8894, 0.0668, 0.0776], ["H", "1a", 0.9456, 0.8933, 0.714], ["O", "1a", 0.1937, 0.5587, 0.5154], ["O", "1a", 0.2404, 0.8247, 0.4986], ["O", "1a", 0.3492, 0.1698, 0.3741], ["O", "1a", 0.6388, 0.9495, 0.3017], ["O", "1a", 0.8714, 0.5761, 0.7291], ["N", "1a", 0.1045, 0.7359, 0.4819], ["S", "1a", 0.4727, 0.3904, 0.8236]], "relaxed_in": "r²SCAN+rVV10", "starting_structure": "a measured one from the Crystallography Open Database"}, "values": {"electron_mass_mₑ": 5.2, "electron_masses_by_direction_mₑ": {"along a": 1.8, "at 14° from [01−1]": "over 50", "at 8° from [1−1−1]": "over 50"}, "electron_density_of_states_mass_mₑ": 7.5, "effective_density_of_conduction_states_at_300_K_per_cm3": 5.2e+20, "conduction_bottom_at": "zone-boundary point k = (0.5, 0, 0.5)", "distance_to_the_next_conduction_band_eV": 0.09, "hole_mass_mₑ": 13, "hole_masses_by_direction_mₑ": {"along a": 4.8, "at 9° from [01−1]": "over 50", "at 25° from [1−1−1]": "over 50"}, "hole_density_of_states_mass_mₑ": 10, "effective_density_of_valence_states_at_300_K_per_cm3": 8.2e+20, "valence_top_at": "zone-boundary point k = (0, 0.5, 0.5)", "distance_to_the_next_valence_band_eV": 0.27}, "ground_state": {"method": "r²SCAN+rVV10", "program": "dft", "energy_above_hull_meV_per_atom": 296, "magnetic_order": "none"}, "notes_on_the_results": {"notes": ["Electrons, whose edge lies at the zone-boundary point k = (0.5, 0, 0.5): 1.80 mₑ along a, 96 at 14° from [01−1] and 130 at 8° from [1−1−1], with a harmonic mean of 5.22. Their density-of-states mass, with all bands and valleys, is 7.53 mₑ. At the edge's own wavevector, the next band lies 0.22 eV higher. Among the states within 0.1 eV of the edge, that vertical distance falls to about 0.09 eV.", "Holes, whose edge lies at the zone-boundary point k = (0, 0.5, 0.5): 4.78 mₑ along a, 54 at 9° from [01−1] and 210 at 25° from [1−1−1], with a harmonic mean of 12.9. Their density-of-states mass, with all bands and valleys, is 10.3 mₑ. At the edge's own wavevector, the next band lies 0.42 eV lower. Among the states within 0.1 eV of the edge, that vertical distance falls to about 0.27 eV.", "HSE06 puts the valence top at Γ, so the holes' masses may differ from these.", "The remaining notes are on the crystal's structure and ground state.", "Its volume ends 7% smaller than in the measured structure from which it began. The calculation leaves out thermal and zero-point expansion."], "on_the_method": {"known_error": "We have no test on crystals of molecules or on bands as narrow as its electrons' and holes', whose masses depend strongly on the functional, and whose real carriers often hop as small polarons."}}, "run_times": {"this_property": ["r²SCAN+rVV10 single point with band energies, 6 runs (50 atoms, 24 k-points): from 10 s (bands at 1 k-point) to 2.1 min (bands at 320 k-points) on 16 vCPUs, summing to 5.2 min.", "BoltzTraP2, band interpolation and Boltzmann transport (50 atoms, 5 bands, 389 irreducible k-points): 4 s on 4 vCPUs (Intel Xeon).", "Together these used 84 vCPU-minutes."]}}